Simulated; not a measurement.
{"formula": "Na4LiVI8", "space_group": "Cmmm", "property": "Bader charges", "method": {"name": "r²SCAN+U+rVV10 (U = 1 eV on V), with Bader's analysis of the density", "program": "our DFT code", "known_error": "In our tests on over 100 crystals, our DFT code's and VASP's mean charges of an element differed by 0.01 e in the median, and by about 0.3 e at most, in perchlorates, where our DFT code's match a calculation with all the electrons."}, "notes": ["Sites are numbered by element in the order of the structure's list, and are given only where an element's atoms differ by 0.05 e or more.", "A Bader charge is not an oxidation state: in a salt it's usually smaller, and in an alloy it also counts how the atoms share the space.", "Our own script averages the atoms' charges, and gives any maximum of the density on a bond between two like atoms of a non-metal or metalloid to those atoms.", "The values leave out spin–orbit coupling.", "The remaining notes are on the crystal's structure and ground state.", "In our tests on five chlorides and bromides, the gap in r²SCAN with a U was up to 1.5 eV too narrow.", "With spin–orbit coupling a gap in r²SCAN+U+rVV10 is usually too narrow, so it needn't be nearer the real one than the gap without.", "r²SCAN+U+rVV10 can choose the wrong magnetic order, or give one to a crystal that really has none."], "caution": "The crystal's structure or ground state is in some doubt; see the notes after the results.", "values": {"mean_charges_e": {"Na": 0.86, "Li": 0.92, "V": 1.46, "I": -0.73}, "charges_of_unlike_sites_e": {"I1": -0.86, "I2": -0.72, "I3": -0.66}, "mean_basin_volumes_Å3": {"Na": 9.8, "Li": 4.5, "V": 12.0, "I": 52.4}}, "structure": {"cell": {"a": 8.908, "b": 12.483, "c": 8.754}, "sites": [["Na", "8m", 0.25, 0.25, 0.2443], ["Li", "2a", 0, 0, 0], ["V", "2d", 0, 0, 0.5], ["I", "4i", 0, 0.2394, 0], ["I", "4j", 0, 0.2288, 0.5], ["I", "8o", 0.223, 0, 0.2751]], "relaxed_in": "r²SCAN+U+rVV10 (U = 1 eV on V)", "starting_structure": "a calculated one, made by putting other elements into a structure from the Materials Project or the Crystallography Open Database and relaxing it with the learned potential PET-OMat"}, "ground_state": {"method": "r²SCAN+U+rVV10", "program": "our DFT code", "energy_above_hull_meV_per_atom": 29, "magnetic_order": "antiferromagnetic"}, "notes_on_the_results": {"notes": ["The basins leave out 2% of the cell, where the density is under 0.001 electrons per bohr³.", "The remaining notes are on the crystal's structure and ground state.", "The spins lie 7.7 Å or more apart and hardly couple, so they would be paramagnetic at all but the lowest temperatures.", "The ground state's band edges weren't searched for again with spin–orbit coupling, so its gap with that may be too wide."]}, "run_times": {"this_property": ["Our DFT code, r²SCAN+U+rVV10 single point with Bader charges (28 atoms, 45 k-points, spin-polarised): 2.0 min on 16 vCPUs (Intel Xeon)."]}}